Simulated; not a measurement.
{"formula": "SrLaAuTe3", "space_group": "Pnma", "property": "Mössbauer parameters", "of": {"nucleus": "197Au"}, "method": {"name": "r²SCAN+rVV10", "program": "dft", "known_error": "Those of linear gold(I) were 11 to 38% too small, and those of square-planar gold(III) up to 1.9 mm/s off, most of all where the measured one is near zero."}, "notes": ["Spin–orbit coupling is left out, which can move the gradients at and beside Au and Te. In our tests it moved some heavy elements' by next to nothing, and Bi's in Bi₂Se₃ by over half.", "The remaining notes are on the crystal's structure and ground state.", "Without spin–orbit coupling, a narrow gap in r²SCAN+rVV10 of a compound of Sb, Te, Hg or Tl can be too wide as well as too narrow.", "With spin–orbit coupling a gap in r²SCAN+rVV10 is usually too narrow, so it needn't be nearer the real one than the gap without."], "caution": "The crystal's structure or ground state is in some doubt; see the notes after the results.", "structure": {"cell": {"a": 13.075, "b": 4.572, "c": 12.569}, "sites": [["Sr", "4c", 0.2022, 0.25, 0.024], ["La", "4c", 0.0229, 0.25, 0.3198], ["Au", "4c", 0.2928, 0.25, 0.7604], ["Te", "4c", 0.1122, 0.25, 0.5623], ["Te", "4c", 0.3001, 0.25, 0.3194], ["Te", "4c", 0.4604, 0.25, 0.6327]], "relaxed_in": "r²SCAN+rVV10", "starting_structure": "a calculated one from the Open Quantum Materials Database"}, "values": {"sites": {"Au": {"isomer_shift_mm_per_s": null, "quadrupole_splitting_mm_per_s": 4.43, "Vzz_1e21_V_per_m2": 41.6, "asymmetry": 0.13, "Vzz_axis": "at 86° to its shortest bond (to Te)"}}}, "ground_state": {"method": "r²SCAN+rVV10", "program": "dft", "energy_above_hull_meV_per_atom": 45, "magnetic_order": "none"}, "notes_on_the_results": {"notes": ["The parameters are for atoms at rest. Velocities are for the γ ray of 77.3 keV. The splitting has the sign of eQVzz, for the ground level's tabulated quadrupole moment Q of +547 mb (Stone, IAEA, INDC(NDS)-0833, 2021).", "At Au the isomer shift comes out as +1.56 mm/s.", "By Löwdin's projections in the DFT code, Au's d orbitals hold 9.71 electrons, and dxy + dx²−y² − (dxz + dyz)/2 − dz² is −0.02, with z along the axis of Vzz. These counts move charge from anions to cations, so they compare only between sites with like neighbours, and to about 0.03 electron. A positive imbalance makes Vzz more positive, but uneven p orbitals, which aren't counted, often outweigh it.", "The isomer shift is against a source in Pt, from the density at the nucleus by a straight line that is fitted to the measured shifts of 12 sites. It misses those by nearly a fifth of their range, so the shift isn't given as a value.", "The remaining notes are on the crystal's structure and ground state.", "The ground state's band edges weren't searched for again with spin–orbit coupling, so its gap with that may be too wide."]}, "run_times": {"this_property": ["r²SCAN+rVV10 single point with electric field gradients (24 atoms, 48 k-points): 2.1 min on 4 vCPUs (Intel Xeon).", "r²SCAN+rVV10 single point (24 atoms, 48 k-points): 56 s on 16 vCPUs (Intel Xeon).", "Together these used 23 vCPU-minutes."]}}